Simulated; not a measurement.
{"formula": "Cu2PdF8", "space_group": "P2_1/c", "property": "relaxed structure and formation energy", "method": {"name": "r²SCAN", "program": "dft", "known_error": "On oxides and halides in our tests, it missed measured formation enthalpies by 0.07 eV per atom and volumes by 1% on average. Its competing phases and elements may have used any of our builds. Put on one zero, their energies agreed within 0.13 meV per atom in nine of ten, but about one magnetic run in fifty ended in another state."}, "notes": ["The hull is built from a list of measured and predicted phases of these elements, in the same method. Most of those were relaxed by a learned potential and then loosely by DFT, which in a few left the potential's cell as it was.", "In our tests the cohesive energies of 22 transition metals missed by 0.4 eV per atom on average, and a compound carries its elements' errors in proportion.", "A label such as F1 counts that element's sites, in the structure's order.", "The formation energy is relative to fcc Cu, fcc Pd (ferromagnetic in r²SCAN, unlike the real metal; the moments lower that metal by about 10 meV per Pd atom) and F₂ molecules.", "Our list of phases has no other structure of this formula, so none was compared.", "Its gap is called direct or indirect in the zone of the magnetic cell, which is twice as large as the crystal's primitive cell and folds its bands.", "r²SCAN can choose the wrong magnetic order, or give one to a crystal that really has none."], "caution": "Some of these results are doubtful; see the notes after them.", "structure": {"cell": {"a": 4.92, "b": 11.691, "c": 5.246, "beta": 114.32}, "sites": [["Cu", "4e", 0.3034, 0.1701, 0.6132], ["Pd", "2a", 0, 0, 0], ["F", "4e", 0.0014, 0.5915, 0.1929], ["F", "4e", 0.0777, 0.1381, 0.8343], ["F", "4e", 0.5055, 0.7204, 0.1097], ["F", "4e", 0.5831, 0.0304, 0.7874]], "relaxed_in": "r²SCAN", "before_relaxation": {"source": "a guess, made by putting other elements into another crystal's structure, and relaxing or resizing it with learned potentials", "space_group": "P2_1/c", "cell": {"a": 4.727, "b": 10.663, "c": 6.654, "beta": 129.62}, "sites": [["Cu", "4e", 0.305, 0.1962, 0.5347], ["Pd", "2a", 0, 0, 0], ["F", "4e", 0.0332, 0.6056, 0.2733], ["F", "4e", 0.1017, 0.1458, 0.87], ["F", "4e", 0.4381, 0.7233, 0.1554], ["F", "4e", 0.4859, 0.0393, 0.7063]]}}, "values": {"formation_energy_eV_per_atom": -1.645, "energy_above_hull_meV_per_atom": 27, "cohesive_energy_eV_per_atom": 3.37, "band_gap_eV": 0.92, "gap_is_direct": false, "least_direct_gap_eV": 0.95, "density_g_per_cm3": 4.66, "volume_Å3_per_atom": 12.5, "magnetic_order": "antiferromagnetic", "kind_of_order_is_decided_in_this_method": true, "net_moment_μB_per_formula_unit": 0.0, "dimensions_of_bonding": 3, "is_polar": false, "nearest_neighbours_Å": {"Cu–F": 1.87, "Pd–F": 1.92}, "neighbours": {"Cu": "6 F (5 at 1.87 to 2.09 and 1 at 2.66 Å)", "Pd": "6 F (2 at 1.92, 2 at 1.94 and 2 at 1.95 Å) [PdF₆ octahedron, angles 87 to 93°]", "F1": "1 Cu at 1.92 Å and 1 Pd at 1.94 Å (Cu–F–Pd 134°)", "F2": "2 Cu at 1.94 and 2.66 Å and 1 Pd at 1.95 Å", "F3": "2 Cu at 1.87 Å (119° apart)", "F4": "1 Pd at 1.92 Å and 1 Cu at 2.09 Å (Pd–F–Cu 139°)"}, "shortest_distances_of_other_pairs_Å": {"Cu–Cu": 3.22, "Cu–Pd": 3.55}, "lowest_mixture_of_other_formulas": [{"formula": "CuPdF6", "space_group": "P-1", "share_of_atoms": 0.727, "formation_energy_eV_per_atom": -1.612, "structure_is_by_analogy": true}, {"formula": "CuF2", "space_group": "P2_1/c", "share_of_atoms": 0.273, "formation_energy_eV_per_atom": -1.833, "structure_is_from": "the Materials Project"}], "energy_above_that_mixture_meV_per_atom": 27}, "notes_on_the_results": {"notes": ["DFT reaches this structure both by itself and after a learned potential has taken the relaxation's first steps. No distortion of lower symmetry was looked for, except any that an order of spins or orbitals brings, so the crystal may be unstable against one.", "The crystal's relaxation moved far from the starting structure.", "Through its 6 F, Cu shares edges with 2 Cu, and corners with 4 Pd. Through its 6 F, Pd shares corners with 8 Cu.", "Without a U, the gap in r²SCAN of a compound with moments on an open d shell can be several times too narrow."]}, "run_times": {"relaxation_and_ground_state": ["The learned potential PET-MAD, first guess at the structure, which DFT may not use (22 atoms): 21 s on 4 vCPUs (Intel Xeon).", "r²SCAN single point, 2 runs (22 atoms): 14 s (48 k-points, light settings) and 36 s (40 k-points, spin-polarised) on 4 vCPUs (AMD EPYC).", "r²SCAN single point, 28 runs (spin-polarised): from 9 s (22 atoms, 48 k-points, light settings) to 63 s (22 atoms, 168 k-points) on 16 vCPUs (AMD EPYC), summing to 9.7 min.", "r²SCAN relaxation, 6 runs (spin-polarised): from 14 s (22 atoms, 72 k-points, 2 steps) to 62 s (22 atoms, 72 k-points, 6 steps) on 16 vCPUs (AMD EPYC), summing to 3.5 min.", "r²SCAN single point with band energies, 2 runs (44 atoms, 84 k-points, spin-polarised): 45 s (bands at 25 k-points) and 1.7 min (bands at 101 k-points) on 16 vCPUs (AMD EPYC).", "Together these used 4.3 vCPU-hours."]}}